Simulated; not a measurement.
{"formula": "In3SbTe2", "space_group": "P-3m1", "property": "electric field gradients and quadrupole couplings", "method": {"name": "r²SCAN+rVV10", "program": "dft", "known_error": "In our tests on 74 crystals, 83 quadrupole couplings of various elements lay typically 10% from the measured ones, and within 25% four times in five, though small ones can be far off."}, "notes": ["Spin–orbit coupling is left out, which can move the gradients at and beside In, Sb and Te. In our tests it moved some heavy elements' by next to nothing, and Bi's in Bi₂Se₃ by over half."], "caution": "Some of these results are doubtful; see the notes after them.", "structure": {"cell": {"a": 4.343, "c": 10.575}, "sites": [["In", "1a", 0, 0, 0], ["In", "2d", "1/3", "2/3", 0.3453], ["Sb", "1b", 0, 0, 0.5], ["Te", "2d", "1/3", "2/3", 0.8313]], "relaxed_in": "r²SCAN+rVV10", "starting_structure": "a calculated one from the Alexandria database"}, "values": {"sites": null}, "ground_state": {"method": "r²SCAN+rVV10", "program": "dft", "energy_above_hull_meV_per_atom": 53, "magnetic_order": "none"}, "notes_on_the_results": {"notes": ["The gradients are for atoms at rest. Vzz is the tensor's principal value of largest size, in 10²¹ V/m², and η its asymmetry. C_Q is the size of eQVzz/h, for ¹²¹Sb, which has spin 5/2 and Q = −543 mb (Stone, IAEA, INDC(NDS)-0833, 2021). A site's number counts its element's sites in the structure's order. None is given as a value, since a gradient at Sb didn't settle.", "The gradient at Sb didn't settle, since its Vzz of about +0.83 changes by 0.26 on a coarser mesh of k-points.", "Vzz at other sites: In1 −0.08, In2 +2.33, Te −0.83. Vzz at In1 is unsure, since it changes much with the k-points.", "At another element's site that isn't called unsure, a coarser mesh of k-points may change the gradient by up to a quarter, or by 0.04 × 10²¹ V/m² where it is small.", "The remaining notes are on the crystal's structure and ground state.", "Another structure of this formula, one from the Materials Project in space group Immm, lies 9 meV per atom below the crystal."]}, "run_times": {"this_property": ["r²SCAN+rVV10 single point with electric field gradients, 2 runs (6 atoms): 7 s (1,125 k-points) and 13 s (2,888 k-points) on 16 vCPUs (AMD EPYC)."]}}